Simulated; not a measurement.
{"formula": "InGaO3", "space_group": "P6_3/mmc", "property": "pair of antisites", "of": {"defect": "Ga and In on each other's sites", "charge": 0}, "method": {"name": "r²SCAN supercell, relaxed in a fixed cell", "program": "dft", "known_error": "It wasn't checked against measurement; in seven tests a larger cell changed it by up to 0.34 eV, and may change it by more where the two atoms aren't neighbours or leave their sites."}, "notes": ["Two nearby atoms of unlike elements, from among Ga and In, were exchanged in a supercell of 90 atoms that repeats every 10.0 Å, and all atoms were relaxed in the fixed cell.", "Only the neutral defect was calculated, though in a crystal with a gap a charged one may cost less.", "The remaining notes are on the crystal's structure and ground state.", "The gap of an oxide of Zn, Cd, In or tetravalent Sn in r²SCAN is often half the real one."], "structure": {"cell": {"a": 3.321, "c": 12.046}, "sites": [["In", "2a", 0, 0, 0], ["Ga", "2c", "1/3", "2/3", 0.25], ["O", "2b", 0, 0, 0.25], ["O", "4f", "1/3", "2/3", 0.0875]], "relaxed_in": "r²SCAN", "starting_structure": "a measured one from the Crystallography Open Database"}, "values": {"energy_to_exchange_two_nearby_atoms_eV": 0.9}, "ground_state": {"method": "r²SCAN", "program": "dft", "energy_above_hull_meV_per_atom": 0, "magnetic_order": "none"}, "notes_on_the_results": {"notes": ["The pair is Ga–In (3.57 Å), whose exchange takes 0.90 eV.", "The mean distance to the atoms that were nearest to each site goes from 1.93 to 2.08 Å with In on Ga's site and from 2.19 to 2.05 Å with Ga on In's site.", "The crystal's gap in r²SCAN is 2.22 eV, and the swap leaves no level deep in it, and no free electrons or holes.", "A learned potential (PET-OMat) gave DFT its first guess, and found no other low minimum by pushing the atoms around this pair, leaving aside any in which it goes back."]}, "run_times": {"this_property": ["The learned potential PET-OMat, relaxations of a supercell with an antisite pair (90 atoms, 1 defect position): 39 s on 16 vCPUs (AMD EPYC).", "r²SCAN relaxation in a fixed cell, 2 runs (90 atoms, 2×2×2 k-mesh, 4 steps): 70 s each on 16 vCPUs (AMD EPYC).", "r²SCAN single point, 3 runs (90 atoms): from 62 s to 2.8 min (both of those: 2×2×2 k-mesh, spin-polarised) on 16 vCPUs (AMD EPYC), summing to 6.1 min.", "r²SCAN single point, 2 runs (10 atoms): 2 s (243 k-points) and 2 s (72 k-points) on 4 vCPUs (AMD EPYC).", "Together these used 2.4 vCPU-hours.", "Its runs, timed or not, include those on the perfect crystal."]}}